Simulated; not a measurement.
{"formula": "C19H13BrO3S", "space_group": "P-1", "property": "point defect", "of": {"defect": "C vacancy", "site": ["C", "2i", 0.1022, 0.1244, 0.4335]}, "method": {"name": "HSE06 supercell at one k-point, with the atoms held where r²SCAN+rVV10 left them after a search in PBEsol, and corrected for its size", "program": "VASP 6.6.1, with our DFT code for the band gap and the permittivities, and pydefect 0.10.1 for the correction"}, "notes": ["Only the nearest neighbours are listed, so longer bonds may be left out.", "The remaining notes are on the crystal's structure and ground state.", "In a crystal of molecules, the gap in r²SCAN+rVV10 was typically 35 to 45% narrower than by G₀W₀ in our tests."], "caution": "Some of these results are doubtful; see the notes after them.", "values": {"host_band_gap_eV": 3.52, "stable_charges": [0], "transition_levels": []}, "structure": {"cell": {"a": 6.767, "b": 10.85, "c": 11.089, "alpha": 109.08, "beta": 103.18, "gamma": 91.89}, "sites": [["C", "2i", 0.0184, 0.2287, 0.4026], ["C", "2i", 0.1022, 0.1244, 0.4335], ["C", "2i", 0.1275, 0.3526, 0.4481], ["C", "2i", 0.1948, 0.1844, 0.9051], ["C", "2i", 0.1905, 0.3677, 0.8227], ["C", "2i", 0.2157, 0.1342, 0.0056], ["C", "2i", 0.2141, 0.321, 0.9301], ["C", "2i", 0.2123, 0.4989, 0.8425], ["C", "2i", 0.2583, 0.221, 0.1365], ["C", "2i", 0.2572, 0.4096, 0.064], ["C", "2i", 0.2566, 0.5835, 0.973], ["C", "2i", 0.2795, 0.355, 0.1649], ["C", "2i", 0.2762, 0.5469, 0.0838], ["C", "2i", 0.3023, 0.1442, 0.5092], ["C", "2i", 0.3134, 0.6715, 0.1922], ["C", "2i", 0.3176, 0.7694, 0.1388], ["C", "2i", 0.3264, 0.3724, 0.5253], ["C", "2i", 0.3493, 0.9142, 0.1909], ["C", "2i", 0.4138, 0.2677, 0.554], ["H", "2i", 0.0165, 0.0281, 0.398], ["H", "2i", 0.062, 0.4322, 0.4211], ["H", "2i", 0.1632, 0.119, 0.8033], ["H", "2i", 0.1528, 0.2964, 0.7235], ["H", "2i", 0.1988, 0.0288, 0.9835], ["H", "2i", 0.1953, 0.5376, 0.7628], ["H", "2i", 0.2023, 0.9538, 0.1872], ["H", "2i", 0.2741, 0.1829, 0.2169], ["H", "2i", 0.3099, 0.4197, 0.2661], ["H", "2i", 0.37, 0.0618, 0.5292], ["H", "2i", 0.4128, 0.4686, 0.5603], ["H", "2i", 0.4265, 0.9481, 0.1293], ["H", "2i", 0.4397, 0.9528, 0.2924], ["O", "2i", 0.228, 0.602, 0.3802], ["O", "2i", 0.2526, 0.8382, 0.402], ["O", "2i", 0.2828, 0.7166, 0.0065], ["S", "2i", 0.3256, 0.7112, 0.3598], ["Br", "2i", 0.2482, 0.7976, 0.7089]], "relaxed_in": "r²SCAN+rVV10", "starting_structure": "a measured one from the Crystallography Open Database"}, "ground_state": {"method": "r²SCAN+rVV10", "program": "our DFT code", "energy_above_hull_meV_per_atom": 237, "magnetic_order": "none"}, "notes_on_the_results": {"notes": ["Charges from +2 to −2 were calculated, in a supercell of 148 atoms whose images lie 11.6 Å apart. There, at one mean-value k-point, away from Γ, VASP relaxed ten defect structures with PBEsol, and then, with r²SCAN+rVV10, the best at each charge that the defect held. A relaxation stops, often at its first step in the second functional, once it is predicted to gain under 4 meV more in the first or 8 meV in the second, and that gain is counted. One that runs out of steps may have up to 50 meV left. The size correction (after Kumagai and Oba) uses a static permittivity of 2.8 to 3.9 by axis. Of two sites it is on the one that is lowest at a charge of 0, by 0.47 eV in PBEsol. Its other charges were started only there, and on another site its levels may differ. Of the 19 sites that C has, only three were calculated.", "VASP then ran HSE06 on three of the defect's structures and on the perfect cell, with the atoms held. Those are the states that were stable in r²SCAN or might become so, and the hybrid hasn't tested any other charge. The valence-band top is the perfect cell's highest level, moved by r²SCAN's step from its k-point to the true top, and the gap of 3.5 eV is HSE06's by our DFT code.", "The defect is neutral at every Fermi level, with no level found in the gap. No positive state was found to be stable in the gap. No negative state was found to be stable in the gap (though the crossing (0/−1) lies only 0.10 eV inside the conduction band).", "Counting from the valence-band top, the study from r²SCAN+rVV10's energies, in the same gap, has (0/−1) at 3.44 eV.", "At a charge of 0, one H atom nearby moves 1.9 Å, into the empty site, and then has 1 C at 1.10 Å, while one other H atom moves 1.3 Å towards the site, and 3 atoms have between them formed 1 C–H bond of 1.10 Å and 1 C–C bond of 1.50 Å.", "It didn't settle on every site, so a lower one may have been missed.", "HSE06 often makes so wide a gap too narrow, by a few tenths of an eV or, in the widest, by over 2 eV, so levels may lie further from one edge or both than is given, and one just inside the true gap may be missed."], "on_the_method": {"known_error": "This sort of defect wasn't checked systematically, but donors' levels deeper than 0.1 eV were 0.3 eV from measured ones on average, and anion vacancies' 0.5 eV."}}, "run_times": {"this_property": ["Our DFT code, r²SCAN single point, 2 runs (74 atoms): 19 s (16 k-points) and 40 s (60 k-points) on 16 vCPUs (Intel Xeon).", "Our DFT code, r²SCAN single point with band energies, 3 runs (74 atoms): from 35 s (16 k-points, bands at 15 k-points) to 62 s (16 k-points, bands at 77 k-points) on 16 vCPUs (Intel Xeon), summing to 2.3 min.", "Our DFT code, HSE06 single point with band energies (74 atoms, 12 k-points, bands at 1 k-point): 4.8 min on 32 vCPUs (Intel Xeon).", "Our DFT code, r²SCAN DFPT Γ-point phonons, permittivity and Born charges with their ground state (74 atoms, 36 k-points, further k-points of its own for the field's response): 12 min on 16 vCPUs (Intel Xeon).", "pydefect, finite-size charge corrections, 12 runs: 2 to 3 s each on 4 vCPUs, summing to 27 s.", "Its runs, timed or not, include those on the perfect crystal, and the semilocal search for the defect's structures."]}}